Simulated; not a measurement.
{"formula": "Mg4PdPt2Au", "space_group": "R-3m", "property": "orbital make-up of the electronic states", "method": {"name": "r²SCAN, with Löwdin's projections of the states", "program": "our DFT code", "known_error": "In our tests on 61 crystals, our DFT code and VASP agreed within 0.05 eV on a centre and 1 point on a share nine times in ten, but another choice of orbitals often changes a share by 10 to 60% of itself, and typically moves a centre by 0.1 eV, or by 0.3 for an early metal's d and 0.7 for a metal's p."}, "notes": ["Our DFT code projects the states on free atoms' orbitals, made orthogonal by Löwdin's method, and our own script averages over energy, so counts and shares are approximate.", "A shell's centre is the mean energy of the middle 80% of its filled states, over all its element's atoms, and its marks are the means around their 10% and 90% points. Its count includes its share of the bonds, so a formally empty shell has one too.", "Energies are from the Fermi level, and states are counted down to −12 eV. A shell may have gaps between its marks, so its centre is a mean and needn't be a level. Weight in a distant band can pull a mark far out, and the centre too.", "Densities of states are of both spins, and are converged to about 5%, except beside narrow peaks and in dips. Those at the Fermi level are averaged over about 0.1 eV, so beside a steep edge they take in its tail.", "These states are calculated without spin–orbit coupling, which would split Au 5d and Pt 5d."], "caution": "Some of these results are doubtful; see the notes after them.", "values": {"filled_shells": {"Pd 4d": {"electrons_per_atom": 9.7, "centre_eV": -3.1, "lower_mark_eV": -4.4, "upper_mark_eV": -1.9}, "Pt 5d": {"electrons_per_atom": 9.5, "centre_eV": -3.2, "lower_mark_eV": -4.8, "upper_mark_eV": -2.0}, "Au 5d": {"electrons_per_atom": 9.8, "centre_eV": -5.25, "lower_mark_eV": -6.0, "upper_mark_eV": -3.5}}, "states_at_the_fermi_level_per_eV_per_atom": 0.31, "mean_states_per_eV_per_atom_in_ranges_from_the_fermi_level": {"−1.5 to 0 eV": 0.28, "−0.3 to 0 eV": 0.33, "0 to 0.3 eV": 0.31, "0 to 1.5 eV": 0.27}, "shares_at_the_fermi_level_percent": {"Pt 5d": 18, "Pd 4d": 7, "Au 5d": 3, "the rest": 71}, "states_at_the_fermi_level_per_eV_per_atom_of_its_element": {"Pd 4d": 0.18, "Pt 5d": 0.23, "Au 5d": 0.071}}, "structure": {"cell": {"a": 4.491, "c": 22.006}, "sites": [["Mg", "6c", 0, 0, 0.1234], ["Mg", "6c", 0, 0, 0.3735], ["Pd", "3a", 0, 0, 0], ["Pt", "6c", 0, 0, 0.2503], ["Au", "3b", 0, 0, 0.5]], "relaxed_in": "r²SCAN", "starting_structure": "a calculated one from the Alexandria database"}, "ground_state": {"method": "r²SCAN", "program": "our DFT code", "energy_above_hull_meV_per_atom": 20, "magnetic_order": "none"}, "notes_on_the_results": {"notes": ["Within 1.5 eV of the Fermi level the density of states, per eV and atom and averaged over about 0.1 eV, is highest (0.42) at the lower end of that range. Within 1.5 eV of the Fermi level it is lowest (0.20) at −0.95 eV.", "The rest of the states lies in shells that aren't named, such as most elements' outer s, or in no orbital, as between the atoms. At the Fermi level it is so large that the named shells are a poor description. Most metals' empty p shells aren't projected on, so their neighbours' counts and shares take in part of that weight."]}, "run_times": {"this_property": ["Our DFT code, r²SCAN single point with density of states (8 atoms, 9×9×9 k-mesh, 17×17×17 k-mesh for the density of states): 20 s on 16 vCPUs (AMD EPYC)."]}}